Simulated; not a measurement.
{"material": "amorphous SiO₂/largely crystalline HfO₂ with an oxide layer of 50% Dy and 50% Mg", "family": "dipole layers between amorphous silica and largely crystalline hafnia", "design": {"dopant": "Mg", "codopant": "Dy", "share": 50}, "added_cations_1e14_per_cm2": {"Dy": 3.63, "Mg": 3.63}, "method": "Learned potentials made this structure. NEP89 quenched the two films, and PET-MAD relaxed them, and then, with every mass set to 25 u, melted the middle of the stack at 5000 K, held it at 3200 K for 4.5 ps, cooled it to 1400 K in 9 ps and then to 100 K, and relaxed it. r²SCAN in our DFT code at 500 eV (PAW, Γ point, dipole correction) then relaxed it for up to 12 steps, towards 0.12 eV/Å. Atoms tagged 0 stayed where the potentials put them, and those tagged 2 moved as one body. The undoped stacks' and crystalline oxides' values were calculated beforehand in our DFT code, with the same PAW files. A threshold shift is the vacuum step of a blank, which is the same stack with a layer of HfO₂, less this stack's. The learned potential is poor for open 4f shells, so it melted Y in place of Dy, and only the DFT relaxation tells the two apart. There Dy is trivalent, with its 4f electrons held in the core, so their levels are left out of the gap.", "check_against_measurements": "This method missed its check: for six elements, differences between mean shifts were 0.32 V off, where 0.25 was allowed and predicting no change gives 0.44. That supports a large change's direction, and not its size. The other quantities are unchecked. Measured with Dy alone, in other stacks: about −0.25 V from a 1 nm cap, of which an unknown share reached the interface (Van Elshocht et al., Journal of Vacuum Science and Technology B 27, 209, 2009).", "limits": "There is no silicon channel, gate metal or fixed charge, and the layer was put at the interface by hand. The potentials have no explicit long-range electrostatics. PET-MAD's energies favour large dipoles more than r²SCAN's do, so it probably exaggerates differences between layers. The slab's free faces can set its gap. The melt's height is fixed by an assumed volume for each oxide, which the added thickness mostly repeats.", "note": "This is one small glass. Its step scatters from glass to glass by 0.6 to 1.2 V, depending on the layer, so only the mean of many is a prediction. A state's shares are as our DFT code divides it among the atoms, and another division would give other shares.", "caution": "Some of these results are doubtful; see the notes after them.", "zero_of_the_shifts": "The blank only adds HfO₂ to HfO₂, which should shift nothing, yet its vacuum step lies 0.26 ± 0.05 V from that of the stack with no layer, for an unknown cause. So the zero of these shifts is unsure by about that much, and those from the blank were mostly more negative than the measured ones.", "threshold_shift_of_all_cells_V": {"mean": -0.388, "standard_error": 0.078, "cells": 128, "mean_from_the_stack_with_no_layer": -0.124}, "r2SCAN": {"vacuum_step_hafnia_less_silica_eV": -0.278, "slab_gap_eV": 4.18, "highest_filled_state_shares": {"Si": 0.0, "O": 0.95, "Hf": 0.04, "Mg": 0.0, "Dy": 0.0}, "lowest_empty_state_shares": {"Si": 0.21, "O": 0.68, "Hf": 0.01, "Mg": 0.04, "Dy": 0.06}, "threshold_shift_V": -1.697, "largest_force_left_eV_per_angstrom": 0.108, "dopants": {"Dy": {"effective_coordination_number": 5.56, "oxygen_bond_angstrom": 2.268, "share_of_its_oxygens_on_Si": 0.44, "share_of_its_oxygens_on_Hf": 0.56}, "Mg": {"effective_coordination_number": 4.53, "oxygen_bond_angstrom": 2.054, "share_of_its_oxygens_on_Si": 0.5, "share_of_its_oxygens_on_Hf": 0.56}}, "Si_O_Si_bridges": 42, "oxygens_on_one_Si": 12, "O_O_bonds": 0}, "structure_from_the_learned_potentials": {"cell_angstrom": [10.5, 10.5, 29.0], "elements": "Si Si O O O Si O Si Si O O Si O O Si O O O O O O Si O O Si Si Si Si O O O Si O O O O Si O Si O O O O O Si O O O Si O O Si O Si O O Si O O O Si O Si O O O O O Si O Si O O O O Hf O Hf O Hf O O Hf O Hf Hf O O Hf O O O Hf O Hf O Hf O O O Hf O Hf O Hf Hf O Hf O O O O O O O O O O O O Hf O O O O Hf Hf O O Hf O O O Hf Hf Hf O Hf O O Hf O O O O O Mg O Dy O Mg O Mg Mg O O Dy O Dy Dy O O", "tags": "011011000100011110110110101111011001110111111100100100111010000011000100212111112222122221121212211111221112212111212121221212121222212221112211111111111111111111", "positions_angstrom": [[5.265, 9.789, 6.431], [7.577, 5.742, 9.545], [0.765, 5.473, 13.862], [4.364, 3.748, 6.836], [8.63, 5.114, 10.631], [1.674, 5.471, 12.54], [2.082, 4.79, 7.486], [4.171, 7.804, 8.444], [0.012, 1.104, 7.158], [3.032, 9.509, 12.111], [4.382, 6.175, 8.164], [0.307, 8.926, 6.166], [2.952, 1.602, 7.641], [10.203, 10.01, 14.885], [8.814, 9.043, 11.39], [6.82, 1.145, 13.372], [5.165, 3.159, 13.186], [5.263, 8.869, 7.808], [9.795, 2.673, 10.753], [9.007, 0.133, 11.122], [6.665, 4.502, 8.956], [3.502, 8.007, 11.604], [1.795, 2.926, 9.394], [0.81, 10.486, 6.27], [3.817, 0.851, 16.533], [8.231, 9.89, 6.403], [9.32, 8.786, 14.346], [6.502, 7.332, 12.024], [2.428, 6.863, 12.06], [4.285, 10.246, 17.713], [0.596, 0.721, 8.656], [6.683, 2.606, 12.705], [9.69, 1.772, 13.112], [3.448, 6.298, 5.795], [4.139, 8.991, 5.505], [7.227, 8.778, 11.707], [2.568, 0.461, 11.538], [6.776, 2.737, 11.076], [2.056, 1.378, 8.974], [2.281, 7.285, 16.29], [9.254, 8.243, 10.03], [0.992, 0.7, 11.615], [6.581, 6.583, 10.557], [3.327, 1.748, 12.156], [9.991, 4.256, 10.49], [2.836, 4.335, 12.71], [1.498, 8.148, 5.375], [10.365, 4.466, 8.963], [9.992, 1.31, 11.626], [6.758, 9.815, 5.744], [2.825, 8.132, 7.586], [5.845, 3.403, 9.895], [8.307, 6.558, 8.256], [2.994, 7.885, 5.978], [3.848, 7.999, 10.021], [2.925, 0.459, 9.957], [3.902, 3.28, 12.159], [8.932, 0.849, 6.795], [9.62, 8.546, 12.714], [9.318, 9.075, 5.477], [3.603, 5.219, 7.056], [0.397, 2.699, 7.047], [4.455, 2.186, 7.442], [5.073, 0.924, 6.605], [4.508, 3.852, 10.747], [0.625, 4.884, 11.437], [5.297, 2.321, 8.841], [10.45, 8.149, 7.585], [1.056, 3.74, 8.156], [4.939, 7.841, 12.385], [9.045, 8.014, 8.414], [8.076, 9.159, 7.836], [2.144, 5.768, 23.565], [7.003, 2.538, 16.879], [9.139, 5.768, 23.562], [9.122, 8.652, 18.38], [0.184, 7.358, 17.882], [3.951, 6.208, 19.57], [0.158, 4.636, 17.969], [7.361, 0.76, 19.509], [9.132, 2.959, 23.621], [2.138, 0.518, 23.571], [0.39, 1.81, 23.199], [0.394, 0.556, 21.616], [8.986, 3.22, 17.354], [9.146, 9.647, 22.102], [9.144, 0.519, 23.573], [0.39, 3.282, 21.813], [3.891, 7.058, 23.197], [9.492, 2.148, 15.688], [7.57, 7.343, 17.752], [5.641, 8.208, 23.624], [7.483, 5.996, 19.54], [5.637, 0.518, 23.558], [2.038, 8.403, 17.941], [7.399, 0.551, 21.615], [2.142, 4.396, 22.094], [2.005, 4.646, 19.908], [0.593, 2.091, 17.726], [2.244, 1.958, 19.614], [5.693, 3.663, 18.054], [5.595, 9.922, 19.941], [9.137, 4.393, 22.096], [7.377, 5.804, 21.615], [0.278, 5.938, 19.543], [3.927, 0.808, 19.497], [3.82, 2.229, 17.492], [5.634, 4.398, 22.098], [2.144, 2.96, 23.622], [9.137, 4.746, 20.081], [2.141, 8.21, 23.623], [5.753, 8.231, 15.961], [2.206, 9.933, 19.743], [5.703, 1.978, 19.353], [7.396, 8.528, 21.812], [8.934, 1.917, 19.045], [5.636, 5.766, 23.576], [7.831, 9.484, 14.472], [3.879, 0.549, 21.61], [7.458, 9.927, 18.003], [5.642, 9.639, 22.094], [5.634, 2.958, 23.622], [5.796, 7.205, 19.606], [3.892, 8.524, 21.804], [0.299, 9.91, 17.874], [3.886, 1.809, 23.191], [2.029, 3.552, 18.082], [3.888, 3.272, 21.797], [5.679, 4.683, 19.947], [7.39, 7.057, 23.199], [0.394, 8.528, 21.802], [0.396, 5.805, 21.61], [7.384, 3.278, 21.803], [0.488, 0.829, 19.378], [0.394, 7.062, 23.193], [2.143, 9.646, 22.096], [3.896, 5.801, 21.613], [5.783, 8.591, 18.006], [4.953, 0.973, 15.384], [2.111, 4.433, 16.272], [7.387, 1.812, 23.193], [9.146, 8.208, 23.625], [3.898, 4.817, 18.136], [7.482, 4.642, 18.067], [5.495, 4.744, 16.046], [2.39, 0.369, 16.059], [8.62, 0.832, 14.452], [7.56, 3.591, 13.63], [0.501, 6.033, 16.056], [6.986, 6.671, 13.381], [0.502, 0.704, 16.196], [9.323, 7.437, 15.219], [3.654, 5.698, 16.327], [5.938, 2.916, 15.201], [2.054, 7.152, 19.551], [9.19, 9.981, 19.971], [9.658, 3.744, 14.083], [9.003, 4.788, 15.844], [5.773, 9.677, 14.284], [7.239, 6.339, 15.602], [9.113, 7.286, 19.845], [3.97, 7.655, 18.089]]}, "structure_after_r2SCAN": {"cell_angstrom": [10.5, 10.5, 29.0], "elements": "Si Si O O O Si O Si Si O O Si O O Si O O O O O O Si O O Si Si Si Si O O O Si O O O O Si O Si O O O O O Si O O O Si O O Si O Si O O Si O O O Si O Si O O O O O Si O Si O O O O Hf O Hf O Hf O O Hf O Hf Hf O O Hf O O O Hf O Hf O Hf O O O Hf O Hf O Hf Hf O Hf O O O O O O O O O O O O Hf O O O O Hf Hf O O Hf O O O Hf Hf Hf O Hf O O Hf O O O O O Mg O Dy O Mg O Mg Mg O O Dy O Dy Dy O O", "tags": "011011000100011110110110101111011001110111111100100100111010000011000100212111112222122221121212211111221112212111212121221212121222212221112211111111111111111111", "positions_angstrom": [[5.265, 9.789, 6.431], [7.575, 5.751, 9.543], [0.831, 5.626, 13.758], [4.364, 3.748, 6.836], [8.648, 5.162, 10.633], [1.748, 5.556, 12.465], [2.082, 4.79, 7.486], [4.171, 7.804, 8.444], [0.012, 1.104, 7.158], [3.106, 9.573, 12.11], [4.382, 6.175, 8.164], [0.307, 8.926, 6.166], [2.952, 1.602, 7.641], [10.361, 10.233, 14.879], [8.886, 9.164, 11.339], [6.921, 1.196, 13.218], [5.236, 3.269, 13.112], [5.263, 8.869, 7.808], [9.856, 2.76, 10.787], [9.064, 0.248, 11.028], [6.665, 4.502, 8.956], [3.592, 8.083, 11.595], [1.805, 2.928, 9.385], [0.81, 10.486, 6.27], [4.049, 1.183, 16.417], [8.231, 9.89, 6.403], [9.476, 9.031, 14.279], [6.595, 7.415, 11.998], [2.53, 6.928, 12.013], [4.765, 10.793, 17.598], [0.596, 0.721, 8.656], [6.74, 2.671, 12.649], [9.762, 1.864, 13.11], [3.448, 6.298, 5.795], [4.139, 8.991, 5.505], [7.309, 8.865, 11.67], [2.619, 0.514, 11.532], [6.82, 2.799, 11.025], [2.056, 1.378, 8.974], [2.517, 7.629, 16.102], [9.298, 8.293, 10.01], [1.048, 0.77, 11.612], [6.612, 6.64, 10.535], [3.401, 1.796, 12.136], [10.021, 4.328, 10.493], [2.86, 4.378, 12.657], [1.498, 8.148, 5.375], [10.365, 4.466, 8.963], [10.045, 1.384, 11.632], [6.758, 9.815, 5.744], [2.825, 8.132, 7.586], [5.848, 3.417, 9.874], [8.307, 6.558, 8.256], [2.994, 7.885, 5.978], [3.89, 8.056, 10.007], [2.949, 0.479, 9.948], [3.948, 3.336, 12.124], [8.932, 0.849, 6.795], [9.758, 8.776, 12.648], [9.318, 9.075, 5.477], [3.603, 5.219, 7.056], [0.397, 2.699, 7.047], [4.455, 2.186, 7.442], [5.073, 0.924, 6.605], [4.511, 3.894, 10.693], [0.691, 5.005, 11.353], [5.297, 2.321, 8.841], [10.45, 8.149, 7.585], [1.056, 3.74, 8.156], [5.032, 7.929, 12.353], [9.045, 8.014, 8.414], [8.076, 9.159, 7.836], [2.379, 6.308, 23.375], [7.206, 2.902, 16.821], [9.374, 6.308, 23.372], [9.343, 9.125, 18.234], [0.363, 7.807, 17.638], [4.09, 6.757, 19.377], [0.397, 5.078, 17.792], [7.561, 1.253, 19.311], [9.368, 3.498, 23.431], [2.373, 1.057, 23.381], [0.626, 2.349, 23.009], [0.629, 1.096, 21.426], [9.196, 3.616, 17.236], [9.381, 10.186, 21.912], [9.379, 1.059, 23.383], [0.625, 3.822, 21.623], [4.126, 7.597, 23.008], [9.658, 2.431, 15.616], [7.811, 7.805, 17.603], [5.876, 8.747, 23.435], [7.704, 6.476, 19.352], [5.872, 1.057, 23.368], [2.208, 8.892, 17.631], [7.634, 1.09, 21.425], [2.377, 4.935, 21.904], [2.252, 5.183, 19.716], [0.828, 2.526, 17.548], [2.5, 2.482, 19.437], [5.892, 4.147, 17.925], [5.867, 10.424, 19.796], [9.372, 4.933, 21.906], [7.612, 6.344, 21.425], [0.502, 6.442, 19.345], [4.158, 1.29, 19.346], [3.993, 2.648, 17.219], [5.869, 4.937, 21.908], [2.379, 3.499, 23.432], [9.348, 5.233, 19.862], [2.376, 8.75, 23.433], [5.899, 8.514, 15.855], [2.438, 10.462, 19.551], [5.89, 2.486, 19.214], [7.631, 9.068, 21.623], [9.17, 2.41, 18.935], [5.872, 6.305, 23.386], [7.98, 9.692, 14.421], [4.114, 1.088, 21.42], [7.696, 10.396, 17.816], [5.877, 10.179, 21.904], [5.869, 3.498, 23.432], [5.992, 7.673, 19.408], [4.128, 9.064, 21.615], [0.483, 10.364, 17.751], [4.121, 2.348, 23.001], [2.248, 4.007, 17.914], [4.124, 3.812, 21.607], [5.938, 5.171, 19.755], [7.626, 7.597, 23.009], [0.629, 9.068, 21.613], [0.631, 6.345, 21.42], [7.619, 3.818, 21.613], [0.736, 1.299, 19.231], [0.629, 7.601, 23.003], [2.378, 10.185, 21.906], [4.131, 6.341, 21.424], [6.017, 9.047, 17.859], [5.047, 1.249, 15.15], [2.347, 4.785, 16.065], [7.622, 2.351, 23.004], [9.382, 8.747, 23.435], [4.112, 5.333, 17.954], [7.669, 5.158, 17.806], [5.684, 5.068, 15.887], [2.621, 0.439, 16.236], [8.703, 1.048, 14.511], [7.608, 3.64, 13.602], [0.702, 6.355, 15.895], [7.116, 6.771, 13.34], [0.707, 1.04, 16.095], [9.495, 7.651, 15.078], [3.872, 6.036, 16.084], [6.077, 3.243, 15.137], [2.215, 7.682, 19.327], [9.402, 10.487, 19.797], [9.724, 3.934, 13.96], [9.198, 5.06, 15.674], [5.897, 9.865, 14.152], [7.459, 6.615, 15.605], [9.349, 7.775, 19.691], [4.13, 8.3, 17.998]]}, "notes_on_the_results": {"known_limit": "Where our DFT code holds a lanthanide's 4f shell in the core, it uses pslibrary's PAW files with an added f projector. That projector was set by agreement with VASP, so a repeat in VASP isn't wholly independent. "}, "run_times": ["melt and quench of 2 cells with the learned potential PET-MAD, 64 runs (162 atoms): 2,444 to 7,464 s each on 4 vCPUs (AMD EPYC, Intel Xeon).", "r²SCAN relaxation in our DFT code, 128 runs (162 atoms): 111 to 1,557 s each on 16 vCPUs (AMD EPYC, Intel Xeon).", "HSE06 single point in our DFT code, 4 runs (162 atoms): 434 to 1,188 s each on 16 vCPUs (AMD EPYC, Intel Xeon)."]}